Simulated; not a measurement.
{"formula": "BeTe", "space_group": "F-43m", "property": "barrier to an ion's migration", "of": {"ion": "Te", "charge": -2, "mechanism": "vacancy", "path": "the easiest"}, "method": {"name": "HSE06 in a supercell, on paths from nudged elastic bands in the learned potential PET-MAD", "program": "The DFT code, with UPET 0.3.1 and ASE 3.30 for the paths", "known_error": "In our tests on 21 barriers of charged defects in insulators, nearly all of them vacancies, HSE06 missed the measured one by 0.16 eV on average and was too low in 17, where r²SCAN missed by 0.13 eV."}, "notes": ["The barrier is the least energy, above the lowest form of one isolated vacancy, at which the hops that were found join into an endless path. The energy to make the vacancy, its binding to other defects, and zero-point motion are left out.", "The potential's own values and the size corrections come from structures that the learned potential PET-MAD relaxed and DFT didn't. The potential was trained on r²SCAN, and has no notion of charge.", "Each energy has its own size correction, for the strain between the defect and its periodic copies, which the potential finds in a cell of 324 atoms. By a sum over point charges, the charge's interaction with its copies makes the barrier too high by about 0.8 eV divided by the static permittivity, which wasn't calculated.", "HSE06 samples the supercell's whole zone with one special k-point.", "Fixed settings of the search for hops, unless a run says otherwise: BFGS relaxes the defect's forms to 0.015 eV/Å or for 150 steps, whichever comes first. A band starts with 5 to 9 images between its ends, and has springs of 1 eV/Å² and the improved tangent. FIRE moves it to 0.3 eV/Å or for 25 steps, and then, with its top image climbing and looser limits for the others, to 0.04 eV/Å or for 80 steps. A band that passes a resting place is split there. A top image that hasn't settled is then moved on its own, by BFGS. A hop is given up if its ends relax to other places, if over 0.12 eV/Å is left on its top image, or if an atom jumps over 2.2 Å between images. In a larger cell BFGS relaxes each form and saddle to 0.01 eV/Å or for 110 steps, with a saddle kept from moving along its band. Any band still running 120 minutes into the search is stopped, and so is any relaxation at 180 minutes.", "Fixed settings of DFT's correction of a hop: it takes up to 10 quasi-Newton steps, which start from the potential's force constants and move no atom over 0.2 Å. They end once the next is predicted to change the energy by under 0.02 eV, or 0.06 after the last that is allowed, and that change is added. A saddle whose first forces reach 0.15 eV/Å (rms) is also tested by a step off it, if any step is left. HSE06 takes its own such steps after the semilocal functional's, from that one's geometry and force constants wherever it has settled the cell.", "The values leave out spin–orbit coupling.", "The remaining notes are on the crystal's structure and ground state.", "The gap in r²SCAN is typically 20 to 30% too narrow, by our tests.", "With spin–orbit coupling a gap in r²SCAN is usually too narrow, so it needn't be nearer the real one than the gap without."], "caution": "Some of these results are doubtful; see the notes after them.", "structure": {"cell": {"a": 5.658}, "sites": [["Be", "4a", 0, 0, 0], ["Te", "4c", 0.25, 0.25, 0.25]], "relaxed_in": "r²SCAN", "starting_structure": "a calculated one from the Materials Project"}, "values": {"barrier_eV": 2.34, "path_crosses_the_crystal": "in all three directions", "hops_calculated_in_DFT": [{"between": "two Te sites", "length_Å": 4.0, "direction": "along ⟨110⟩", "saddle_above_the_lowest_form_eV": 2.34}], "neighbours_of_the_moving_ion": {"at_the_limiting_saddle": "2 Be at 2.30 to 2.68 Å, 3 more Be at 2.69 to 3.38 Å and 3 Te at 3.39 to 3.91 Å", "nearest_other_atom_there": "Te at 4.09 Å", "nearest_Be_there_had_they_not_moved": "1.79 to 2.88 Å", "nearest_Be_when_it_is_on_its_lattice_site": "4 at 2.45 Å"}, "size_correction_in_the_barrier_eV": -0.07, "by_the_learned_potential_alone": {"barrier_eV": 2.11, "energies_along_the_limiting_hop_without_size_correction_eV": [0.0, 0.35, 1.21, 1.85, 2.18, 1.85, 1.22, 0.36, 0.0], "limiting_hop_bows_by_Å": 0.4}}, "ground_state": {"method": "r²SCAN", "program": "dft", "energy_above_hull_meV_per_atom": 0, "magnetic_order": "none"}, "notes_on_the_results": {"notes": ["The supercell has 54 atoms and repeats every 12.0 Å, with the crystal's lattice held. The vacancy is made by removing Te²⁻, against a uniform background charge, so no polaron goes with it. The lattice is r²SCAN's, and HSE06's own could give another barrier. The potential has no notion of charge, so its own energies may be those of another charge.", "For the vacancy, DFT's energy is that of a structure which the potential relaxed and DFT didn't, since DFT's forces on it were already small.", "For comparison, r²SCAN by the DFT code puts the limiting saddle 2.27 eV above the same form of the vacancy, with the same correction for the cell's size, where HSE06 has 2.34. The semilocal functional's forces were already small for the vacancy, which it left as the potential had relaxed it.", "On the vacancy as the potential had relaxed it, HSE06 found forces of 0.07 eV/Å (rms), so small that the gain from relaxing was only estimated. On the saddle as r²SCAN had relaxed it, HSE06 found forces of 0.03 eV/Å (rms), so small that the gain from relaxing was only estimated.", "In the supercell the potential has 2.18 eV for the saddle that limits its own easiest path, and on the same structures, with no atom moved, a second potential, PET-OMat, has 2.09 eV.", "The search follows a limited number of forms and hops, and can miss a lower path. Of 2 candidate hops, 1 was followed to a saddle."]}, "run_times": {"this_property": ["HSE06 single point, 3 runs: from 4 s (2 atoms, 5×5×5 k-mesh) to 39 s (53 atoms, 1 k-point, charged cell) on 16 vCPUs (AMD EPYC), summing to 82 s.", "The learned potential PET-MAD, relaxations and nudged elastic bands for a vacancy's hops (53 atoms, at least 1 path, minima and saddles relaxed again with 323 atoms): 68 s on 16 vCPUs (Intel Xeon).", "The learned potential PET-MAD, finite-difference Hessian to precondition DFT's steps, 2 runs (53 atoms): 30 s each on 4 vCPUs (Intel Xeon).", "r²SCAN single point, 3 runs (53 atoms, 1 k-point, charged cell): 10 to 11 s each on 4 vCPUs (AMD EPYC), summing to 32 s.", "Together these used 46 vCPU-minutes."]}}